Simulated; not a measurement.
{"formula": "BN", "space_group": "F-43m", "property": "the elastic constants, and the bulk, shear and Young's moduli, in HSE06", "method": {"name": "small strains in HSE06, starting from the crystal as relaxed in HSE06", "program": "dft", "run_in": "HSE06", "as_run": ["The DFT code strained the relaxed crystal in HSE06. Its stresses are corrected for a coarse k-mesh by runs of r²SCAN."], "in_general": "The crystal is relaxed in HSE06, with D3 dispersion if its ground state is in HSE06+D3 or has layers, chains or molecules, and strained slightly along each independent direction, in its magnetic order. Each cell's atoms are relaxed on a coarse k-mesh, and r²SCAN's change of stress on a fine one corrects for that, except in magnetic, correlated or nearly gapless insulators. The moduli are Hill's means at 0 K. The DFT code relaxes the crystal and each strained cell's atoms, and gives the stresses. Our own scripts combine them and fit the constants."}, "notes": ["The DFT code strained the relaxed crystal in HSE06. Its stresses are corrected for a coarse k-mesh by runs of r²SCAN."], "structure": {"cell": {"a": 3.596}, "sites": [["B", "4a", 0, 0, 0], ["N", "4c", 0.25, 0.25, 0.25]], "relaxed_in": "HSE06", "starting_structure": "a measured one from the Crystallography Open Database"}, "values": {"bulk_modulus_in_HSE06_in_GPa": 404, "shear_modulus_in_HSE06_in_GPa": 413, "Young's_modulus_in_HSE06_in_GPa": 923}, "notes_on_the_results": {"notes": ["Elastic constants in GPa (atoms relaxed under strains of about 1%): C₁₁ = 841, C₁₂ = 186, C₄₄ = 482.", "A polycrystal, by Hill's mean: bulk modulus 404 GPa, shear modulus 413 GPa, Young's modulus 923 GPa, Poisson's ratio 0.12.", "Held at the hybrid's lattice and not its own, and with its atoms relaxed, r²SCAN gives a bulk modulus of 408 GPa and a shear modulus of 412 GPa."]}, "run_times": {"this_calculation": ["r²SCAN relaxation in a fixed cell for the elastic constants, 3 runs (2 atoms, 12×12×12 k-mesh): from 2 s (1 step) to 6 s (3 steps) on 4 vCPUs, summing to 11 s.", "HSE06 relaxation in a fixed cell for the elastic constants, 2 runs (2 atoms, 6×6×6 k-mesh, 3 steps): 3 to 4 s each on 16 vCPUs (Intel Xeon).", "r²SCAN single point for the elastic constants, 4 runs (2 atoms): from 1 s (6×6×6 k-mesh) to 1 s (12×12×12 k-mesh) on 4 vCPUs, summing to 4 s.", "Together these used 2.9 vCPU-minutes."]}}